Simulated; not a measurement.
{"formula": "TbSF", "space_group": "P4/nmm", "property": "Seebeck coefficient against doping and temperature", "of": {"carriers": "electrons"}, "method": {"name": "Boltzmann equation at a constant relaxation time, on HSE06's bands without spin–orbit coupling, as our own script fitted them to its levels and r²SCAN's", "program": "Our DFT code and BoltzTraP2 26.3.1", "known_error": "In our only tests with gaps over 1 eV in r²SCAN, on three oxides and TiCoSb, whose gaps reach 2.2 eV, it fell short of all 14 measured coefficients, typically by a third. Those tests were with spin–orbit coupling."}, "notes": ["BoltzTraP2 interpolated the bands from 189 k-points that symmetry leaves distinct, and misses further points near the edges by about 3 meV.", "Each mass is that of one parabolic band with as many electrons and the same conductivity or Seebeck coefficient.", "The values without an axis are for grains of all orientations side by side.", "While one sign of carrier conducts, the coefficient depends on how the relaxation time changes with energy, and not on its length. The second set of values has scattering in proportion to the density of states, which in doped crystals missed measurements by more, nearly always falling short, and sometimes had the wrong sign.", "The highest power factor is sought among the dopings of 10¹⁷ to 10²¹ per cm³ that give the coefficient the carriers' own sign, and leave the Fermi level within 0.5 eV of the gap.", "Doping only moves the Fermi level in the static crystal's bands, which is crude at 10²¹ per cm³. Phonon drag and polarons are left out, and whether the crystal can be so doped or so heated isn't calculated.", "The remaining notes are on the crystal's structure and ground state.", "Tb is calculated as trivalent, with its 4f electrons held in the core, so their moment and levels are left out. Its PAW file is pslibrary's, regenerated with an added f projector that was set by agreement with VASP.", "Tb's filled 4f level can really lie above the anions' bands, and narrow the gap greatly.", "The gap in r²SCAN is typically 20 to 30% too narrow, by our tests."], "caution": "Some of these results are doubtful; see the notes after them.", "structure": {"origin_choice": 2, "cell": {"a": 3.791, "c": 6.813}, "sites": [["Tb", "2c", 0.25, 0.25, 0.2265], ["S", "2c", 0.25, 0.25, 0.6459], ["F", "2a", 0.75, 0.25, 0]], "relaxed_in": "r²SCAN", "starting_structure": "a measured one from the Crystallography Open Database"}, "values": {"net_doping_per_cm3": [1e+18, 1e+19, 1e+20, 1e+21], "seebeck_coefficient_microvolt_per_K": {"300 K": [-379, -191, -57, null], "600 K": [-469, -274, -106, null], "900 K": [-522, -325, -145, null]}, "seebeck_coefficient_with_scattering_by_density_of_states_microvolt_per_K": {"300 K": [-331, -151, -37, null], "600 K": [-422, -230, -74, null], "900 K": [-474, -279, -106, null]}, "seebeck_coefficient_by_axis_microvolt_per_K": {"a": {"300 K": [-379, -191, -57, null], "600 K": [-469, -274, -106, null], "900 K": [-522, -325, -145, null]}, "c": {"300 K": [-379, -191, -57, null], "600 K": [-469, -274, -106, null], "900 K": [-521, -324, -143, null]}}, "conductivity_over_relaxation_time_1e18_per_ohm_m_s": {"300 K": [0.076, 0.76, 7.4, null], "600 K": [0.075, 0.75, 7.3, null], "900 K": [0.074, 0.74, 7.2, null]}, "conductivity_over_relaxation_time_by_axis_1e18_per_ohm_m_s": {"a": {"300 K": [0.098, 0.98, 9.5, null], "600 K": [0.097, 0.97, 9.4, null], "900 K": [0.095, 0.95, 9.3, null]}, "c": {"300 K": [0.032, 0.32, 3.1, null], "600 K": [0.032, 0.32, 3.1, null], "900 K": [0.031, 0.31, 3.0, null]}}, "fermi_level_above_the_conduction_band_bottom_eV": {"300 K": [-0.05, 0.02, 0.18, null], "600 K": [-0.15, -0.02, 0.17, null], "900 K": [-0.28, -0.09, 0.15, null]}, "conductivity_mass_in_electron_masses": {"300 K": [0.37, 0.37, 0.38, null], "600 K": [0.37, 0.38, 0.39, null], "900 K": [0.38, 0.38, 0.39, null]}, "seebeck_mass_in_electron_masses": {"300 K": [0.41, 0.41, 0.41, null], "600 K": [0.41, 0.41, 0.42, null], "900 K": [0.41, 0.41, 0.42, null]}, "highest_power_factor_over_relaxation_time_1e10_W_per_m_K2_s": {"300 K": 3.0, "600 K": 8.4, "900 K": 15}, "doping_at_that_power_factor_per_cm3": {"300 K": 2e+19, "600 K": 7e+19, "900 K": 1e+20}, "seebeck_coefficient_at_that_power_factor_microvolt_per_K": {"300 K": -131, "600 K": -132, "900 K": -135}, "gap_of_these_bands_eV": 2.17}, "ground_state": {"method": "r²SCAN", "program": "our DFT code", "energy_above_hull_meV_per_atom": 0, "magnetic_order_without_4f_moments": "none"}, "notes_on_the_results": {"notes": ["The bands are r²SCAN's, corrected by a fit to HSE06's own levels at 60 k-points. Near the edges the fit misses a point that is left out of it by about 7 meV, on average.", "The bands have a gap of 2.17 eV, against a gap of 1.68 eV in r²SCAN. The 4f electrons of Tb are held in the core. That leaves out their moments, which would scatter the carriers, and their levels, which may lie in the gap and trap them.", "Within 0.3 eV of their bottom, the conduction bands have minima at Γ (one valley).", "These bands leave out spin–orbit coupling, which our DFT code can't give with the PAW files that we made to hold 4f in the core. It would change the coefficient wherever it splits or moves a band's edge. In VASP's r²SCAN, the bands have a gap of 1.63 eV with it, and a gap of 1.71 eV without.", "A null Seebeck coefficient at one doping is where the Fermi level would lie over 0.5 eV beyond the gap, which wasn't calculated."]}, "run_times": {"this_property": ["Our DFT code, r²SCAN single point with band energies, 8 runs (6 atoms, 100 k-points): from 6 s (bands at 13 k-points) to 12 s (bands at 72 k-points) on 4 vCPUs (Intel Xeon), summing to 75 s.", "Gaussian-process model of a hybrid's correction to the bands, 3 runs: 1 s each on 4 vCPUs (AMD EPYC), summing to 3 s.", "Our DFT code, HSE06 single point with band energies, 2 runs (6 atoms, 75 k-points, light settings): 67 s (bands at 20 k-points) and 1.7 min (bands at 28 k-points) on 16 vCPUs (Intel Xeon).", "BoltzTraP2, band interpolation and Boltzmann transport (6 atoms, 5 bands, 189 irreducible k-points): 10 s on 4 vCPUs (AMD EPYC).", "BoltzTraP2, band interpolation and search for valleys (6 atoms, 5 bands, 189 irreducible k-points): 10 s on 4 vCPUs (AMD EPYC).", "Together these used 51 vCPU-minutes."]}}